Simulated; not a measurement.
{"formula": "CsErZnTe3", "space_group": "Cmcm", "property": "relaxed structure and ground state", "method": {"name": "RPBE", "program": "our DFT code", "in_general": "The crystal is relaxed with density functional theory in our DFT code, a plane-wave PAW code, using RPBE, a GGA functional, with spin. DFT starts from a learned potential's guess (PET-MAD or PET-OMat) where that lies near the starting structure, and from the starting structure too where the guess goes far. A few collinear magnetic orders are tried wherever a moment survives, and the relaxation keeps the starting symmetry unless such an order lowers it. All this is at 0 K, for perfectly ordered crystals, without zero-point energy, spin–orbit coupling, a Hubbard U or long-range dispersion forces.", "caveats": ["Holding 4f in the core can leave false steps in formation energy against La and Lu, which keep it in the valence. We haven't measured them in RPBE. A frozen 4f shell overstates the lanthanides' contraction. In our r²SCAN tests against measured cells, insulators' volumes were typically 2% too large with Pr or Nd and 1 to 2% too small with Dy to Tm, against 0.5% too large with Y, La or Lu.", "Spin–orbit coupling, which is left out, may narrow this gap. In our tests on 257 tellurides, pooled over methods from PBE and r²SCAN to hybrids and G₀W₀, it took 0.2 eV off the gap in the median, and up to 0.6.", "Our PAW files hold the 4f electrons of Er in the core, as those of a trivalent ion, so its 4f moments and levels are left out unless a method treats that shell by name."]}, "notes": ["Er is calculated as trivalent, with its 4f electrons held in the core, so their moment and levels are left out. Its PAW file is pslibrary's, regenerated by Quantum ESPRESSO 7.5's atomic code with an added f projector that was set by agreement with VASP.", "Holding 4f in the core can leave false steps in formation energy against La and Lu, which keep it in the valence. We haven't measured them in RPBE. A frozen 4f shell overstates the lanthanides' contraction. In our r²SCAN tests against measured cells, insulators' volumes were typically 2% too large with Pr or Nd and 1 to 2% too small with Dy to Tm, against 0.5% too large with Y, La or Lu."], "structure": {"cell": {"a": 4.495, "b": 17.93, "c": 11.868}, "sites": [["Cs", "4c", 0, 0.2503, 0.25], ["Er", "4a", 0, 0, 0], ["Zn", "4c", 0, 0.5336, 0.25], ["Te", "4c", 0, 0.9411, 0.25], ["Te", "8f", 0, 0.3868, 0.5587]], "relaxed_in": "RPBE", "starting_structure": "a measured one from the Crystallography Open Database", "before_relaxation": {"space_group": "Cmcm", "cell": {"a": 4.36, "b": 16.706, "c": 11.534}, "sites": [["Cs", "4c", 0, 0.2552, 0.25], ["Er", "4a", 0, 0, 0], ["Zn", "4c", 0, 0.5398, 0.25], ["Te", "4c", 0, 0.9412, 0.25], ["Te", "8f", 0, 0.3779, 0.5552]]}}, "values": {"volume_Å3_per_atom": 39.86, "density_g_per_cm3": 5.2, "formation_energy_eV_per_atom": -1.105, "band_gap_eV": 1.54, "least_direct_gap_eV": 1.54, "magnetic_order_without_4f_moments": "none"}, "measured": ["Measured at 153 K: a = 4.360 Å, b = 16.706 Å and c = 11.534 Å (Yao et al., Inorganic Chemistry, 2004; COD 4312036). The relaxed volume is 13.8% larger. In the measured cell, the relaxed fractional coordinates put every atom within 0.16 Å of its measured place."], "notes_on_the_results": {"notes": ["Relaxed CsErZnTe₃: space group Cmcm, 12 atoms in the primitive cell, 39.86 Å³ per atom, 5.20 g/cm³", "Neighbours: Cs has 8 Te (4 at 4.03, 2 at 4.09 and 2 at 4.41 Å). Er has 6 Te (4 at 3.11 and 2 at 3.15 Å) [ErTe₆ octahedron]. Zn has 4 Te (2 at 2.68 and 2 at 2.79 Å) [ZnTe₄ tetrahedron, angles 107 to 116°]. Te1 has 2 Zn at 2.79 Å (107° apart), 2 Er at 3.15 Å and 2 Cs at 4.09 Å. Te2 has 1 Zn at 2.68 Å, 2 Er at 3.11 Å and 3 Cs (2 at 4.03 and 1 at 4.41 Å). The shortest Er–Zn distance is 3.77 Å.", "Formation energy: −1.105 eV per atom, from bcc Cs (space group Im-3m), hcp Er (space group P6_3/mmc), hcp Zn (space group P6_3/mmc) and trigonal Te (space group P3_121).", "Magnetism: no moments survive from a start with parallel spins. Er's 4f moment is left out, since its 4f electrons are held in the core.", "Band gap (RPBE): 1.54 eV, direct, at Γ. Spin–orbit coupling, which is left out, may narrow this gap. In our tests on 257 tellurides, pooled over methods from PBE and r²SCAN to hybrids and G₀W₀, it took 0.2 eV off the gap in the median, and up to 0.6."]}, "run_times": {"this_calculation": ["Our DFT code, RPBE single point (12 atoms, 24 k-points, spin-polarised): 25 s on 4 vCPUs (AMD EPYC).", "Our DFT code, RPBE relaxation (12 atoms, 24 k-points, 11 steps): 1.8 min on 4 vCPUs (AMD EPYC).", "Our DFT code, RPBE relaxation (12 atoms, 120 k-points, 2 steps): 19 s on 16 vCPUs (AMD EPYC).", "Our DFT code, RPBE single point with band energies, 2 runs (12 atoms, 24 k-points): 10 s (bands at 4 k-points) and 29 s (bands at 48 k-points) on 4 vCPUs (AMD EPYC).", "Together these used 16 vCPU-minutes."]}}